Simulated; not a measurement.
{"formula": "Ba5Pt2", "space_group": "C2/c", "property": "electric field gradients and quadrupole couplings", "method": {"name": "r²SCAN", "program": "dft", "known_error": "These runs use's own PAW data, which differ from the ground state's."}, "notes": ["The gradients are for atoms at rest. Vzz is the tensor's principal value of largest size. A coupling is the size of eQVzz/h, for the isotope's tabulated quadrupole moment Q (Stone, IAEA, INDC(NDS)-0833, 2021). A site's number counts its element's sites in the structure's order.", "Spin–orbit coupling is left out, which can move the gradients at and beside Pt. In our tests it moved some heavy elements' by next to nothing, and Bi's in Bi₂Se₃ by over half.", "We haven't compared a gradient at Pt with measurement, so the known error doesn't cover it."], "caution": "Some of these results are doubtful; see the notes after them.", "structure": {"cell": {"a": 18.593, "b": 7.506, "c": 8.313, "beta": 96.23}, "sites": [["Ba", "4e", 0, 0.0598, 0.25], ["Ba", "8f", 0.093, 0.413, 0.9072], ["Ba", "8f", 0.2106, 0.071, 0.3248], ["Pt", "8f", 0.1122, 0.21, 0.5842]], "relaxed_in": "r²SCAN", "starting_structure": "a calculated one from the Alexandria database"}, "values": {"sites": {"Ba1": {"Vzz_1e21_V_per_m2": -6.22, "asymmetry": 0.1, "isotope": "137Ba", "quadrupole_coupling_size_MHz": 35.5, "highest_NQR_line_MHz": 17.8}, "Ba2": {"Vzz_1e21_V_per_m2": -8.68, "asymmetry": 0.4, "isotope": "137Ba", "quadrupole_coupling_size_MHz": 49.5, "highest_NQR_line_MHz": 25.4}, "Ba3": {"Vzz_1e21_V_per_m2": 4.85, "asymmetry": 0.78, "isotope": "137Ba", "quadrupole_coupling_size_MHz": 27.7, "highest_NQR_line_MHz": 15.2}, "Pt": {"Vzz_1e21_V_per_m2": -13.3, "asymmetry": 0.77, "Vzz_axis": "at 77° to its shortest bond (to Ba)"}}}, "ground_state": {"method": "r²SCAN", "program": "dft", "energy_above_hull_meV_per_atom": 63, "magnetic_order": "none"}, "notes_on_the_results": {"notes": ["By Löwdin's projections in the DFT code, Pt's d orbitals hold 9.19 electrons, and dxy + dx²−y² − (dxz + dyz)/2 − dz² is −0.03, with z along the axis of Vzz. These counts move charge from anions to cations, so they compare only between sites with like neighbours, and to about 0.03 electron. A positive imbalance makes Vzz more positive, but uneven p orbitals, which aren't counted, often outweigh it.", "The gradient at Pt is what is left of large parts that cancel.", "At Ba1, Ba2 and Ba3, a coarser mesh of k-points may change the gradient by up to a quarter, or by 0.04 × 10²¹ V/m² where it is small."]}, "run_times": {"this_property": ["r²SCAN single point with electric field gradients (14 atoms, 360 k-points): 1.7 min on 16 vCPUs (Intel Xeon).", "r²SCAN single point with electric field gradients on a coarser k-mesh as a check (14 atoms, 162 k-points): 92 s on 4 vCPUs (Intel Xeon).", "r²SCAN single point (14 atoms, 162 k-points): 26 s on 16 vCPUs (AMD EPYC).", "Together these used 40 vCPU-minutes."]}}